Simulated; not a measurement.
{"formula": "Y3RhIn5", "space_group": "P-62m", "property": "vacancy", "of": {"defect": "Y vacancy", "charge": 0}, "method": {"name": "r²SCAN supercell, relaxed in a fixed cell", "program": "dft", "known_error": "In 25 pure metals the vacancy's energy was 0.3 eV from the measured one on average and up to 1.1 eV off; no alloy or metallic compound was checked, and of magnetic compounds only two oxides, whose O vacancies were 0.3 and 0.9 eV too high."}, "notes": ["It is in a supercell of 54 atoms that repeats every 11.7 Å.", "In the compound the chemical potential of Y is at most its element's, and wherever it is lower, the vacancy costs less by as much."], "structure": {"cell": {"a": 7.434, "c": 4.502}, "sites": [["Y", "3f", 0.394, 0, 0], ["Rh", "1a", 0, 0, 0], ["In", "2d", "1/3", "2/3", 0.5], ["In", "3g", 0.7633, 0, 0.5]], "relaxed_in": "r²SCAN", "starting_structure": "a guess, made by putting other elements into another crystal's structure, and relaxing or resizing it with learned potentials"}, "values": {"formation_energy_with_its_atom_put_in_its_element_eV": 3.57, "the_same_with_no_atom_moved_eV": 3.69, "element_as": "hcp Y (space group P6_3/mmc, ferromagnetic in r²SCAN, unlike the real metal; the moments lower that metal by about 40 meV per Y atom)", "change_of_net_moment_muB": 0.0}, "ground_state": {"method": "r²SCAN", "program": "dft", "energy_above_hull_meV_per_atom": 0, "magnetic_order": "none"}, "notes_on_the_results": {"notes": ["Relaxing moves the nearest atoms: 1 Rh by 0.13 Å outwards; 8 In by 0.08 Å inwards on average.", "A learned potential (PET-OMat) gave DFT its first guess, and found no other low minimum by pushing the atoms around this vacancy."]}, "run_times": {"this_property": ["The learned potential PET-OMat, relaxations of a supercell with a vacancy (53 atoms, 1 defect position): 29 s on 16 vCPUs (AMD EPYC).", "r²SCAN relaxation in a fixed cell, 2 runs (16 k-points, 4 steps): 25 s (54 atoms) and 47 s (53 atoms) on 16 vCPUs.", "r²SCAN single point, 4 runs (53 atoms): from 28 s (16 k-points) to 5.7 min (5×5×5 k-mesh) on 16 vCPUs, summing to 8.6 min.", "r²SCAN single point, 2 runs (9 atoms): 15 s (96 k-points) and 63 s (750 k-points) on 4 vCPUs (Intel Xeon).", "Together these used 2.8 vCPU-hours.", "Its runs, timed or not, include those on the perfect crystal, but not any shared ones behind its element's energy."]}}